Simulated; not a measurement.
{"material": "amorphous SiO₂/largely crystalline HfO₂ with an oxide layer of 75% Yb and 25% Ti", "family": "dipole layers between amorphous silica and largely crystalline hafnia", "design": {"dopant": "Ti", "codopant": "Yb", "share": 75}, "added_cations_1e14_per_cm2": {"Ti": 1.81, "Yb": 5.44}, "method": "Learned potentials made this structure. NEP89 quenched the two films, and PET-MAD relaxed them, and then, with every mass set to 25 u, melted the middle of the stack at 5000 K, held it at 3200 K for 4.5 ps, cooled it to 1400 K in 9 ps and then to 100 K, and relaxed it. r²SCAN in VASP at 420 eV (PAW, Γ point, dipole correction) then relaxed it for up to 12 steps, towards 0.12 eV/Å. Atoms tagged 0 stayed where the potentials put them, and those tagged 2 moved as one body. A threshold shift is the vacuum step of a blank, which is the same stack with a layer of HfO₂, less this stack's. The learned potential is poor for open 4f shells, so it melted Lu in place of Yb, and only the DFT relaxation tells the two apart. There Yb is trivalent, with its 4f electrons held in the core, so their levels are left out of the gap. Our DFT code has no PAW file of Eu, Gd or Yb with 4f in the core, so VASP calculated these cells. The undoped ones are our DFT code's.", "check_against_measurements": "This method missed its check: for six elements, differences between mean shifts were 0.32 V off, where 0.25 was allowed and predicting no change gives 0.44. That supports a large change's direction, and not its size. The other quantities are unchecked. Measured with Ti alone, in other stacks: about +0.25 V for 1 nm of its oxide (Maeng et al., Applied Physics Letters 96, 082905, 2010). No measured shift was compared for Yb.", "limits": "There is no silicon channel, gate metal or fixed charge, and the layer was put at the interface by hand. The potentials have no explicit long-range electrostatics. PET-MAD's energies favour large dipoles more than r²SCAN's do, so it probably exaggerates differences between layers. The slab's free faces can set its gap. The melt's height is fixed by an assumed volume for each oxide, which the added thickness mostly repeats.", "note": "This is one small glass. Its step scatters from glass to glass by 0.6 to 1.2 V, depending on the layer, so only the mean of many is a prediction. A state's shares are of its weight inside VASP's PAW spheres, and another division would give other shares.", "zero_of_the_shifts": "The blank only adds HfO₂ to HfO₂, which should shift nothing, yet its vacuum step lies 0.26 ± 0.05 V from that of the stack with no layer, for an unknown cause. So the zero of these shifts is unsure by about that much, and those from the blank were mostly more negative than the measured ones. This layer's mean shift is negative from the blank and positive from the stack with no layer, so the calculation doesn't show which way it moves a threshold.", "threshold_shift_of_all_cells_V": {"mean": -0.137, "standard_error": 0.068, "cells": 126, "mean_from_the_stack_with_no_layer": 0.123}, "r2SCAN": {"vacuum_step_hafnia_less_silica_eV": -0.84, "slab_gap_eV": 2.715, "highest_filled_state_shares": {"O": 0.94, "Si": 0.0, "Hf": 0.06, "Ti": 0.0, "Yb": 0.0}, "lowest_empty_state_shares": {"O": 0.1, "Si": 0.01, "Hf": 0.05, "Ti": 0.84, "Yb": 0.01}, "threshold_shift_V": -0.588, "largest_force_left_eV_per_angstrom": 0.277, "dopants": {"Ti": {"effective_coordination_number": 4.75, "oxygen_bond_angstrom": 1.913, "share_of_its_oxygens_on_Si": 0.64, "share_of_its_oxygens_on_Hf": 0.36}, "Yb": {"effective_coordination_number": 5.2, "oxygen_bond_angstrom": 2.214, "share_of_its_oxygens_on_Si": 0.74, "share_of_its_oxygens_on_Hf": 0.41}}, "Si_O_Si_bridges": 36, "oxygens_on_one_Si": 24, "O_O_bonds": 0}, "structure_from_the_learned_potentials": {"cell_angstrom": [10.5, 10.5, 29.0], "elements": "O Si Si Si O O O Si O O O Si Si O Si O Si Si Si O Si O O Si O O O Si Si O O O O O Si O O Si O O Si O O O O Si O O Si O O O O Si O Si O O O Si Si O O Si O O O O O O O O O O O O O O O Hf O O O Hf O O O Hf O O Hf O Hf O O O O Hf O O O Hf O O Hf O O Hf Hf Hf O O O Hf O Hf O O O O O Hf Hf Hf Hf O O O Hf Hf O O Hf O O O Hf Hf Hf O Hf O O O O O Ti Yb Yb O O O Yb O O O O Ti Yb Yb Yb O O O O", "tags": "001111000001101110010001101001100011101001111100110101001111100011011110122121111112121212212111211222211221211221212212121221111222122211212221111111111111111111111", "positions_angstrom": [[3.377, 3.662, 5.868], [4.443, 4.417, 6.852], [6.975, 6.35, 9.087], [1.6, 0.516, 14.179], [7.873, 7.153, 10.162], [3.08, 7.424, 11.821], [4.053, 10.207, 8.317], [3.452, 9.07, 7.314], [10.32, 10.194, 5.682], [0.429, 7.787, 6.965], [9.6, 4.135, 7.18], [10.369, 5.049, 12.591], [4.384, 0.454, 9.672], [0.727, 4.237, 5.224], [8.005, 2.496, 16.122], [3.409, 1.713, 9.539], [1.463, 7.496, 11.379], [1.226, 7.245, 8.313], [0.24, 4.218, 8.298], [7.394, 1.994, 17.621], [5.361, 7.169, 6.796], [0.87, 9.965, 8.137], [9.397, 2.346, 5.191], [8.298, 7.004, 11.736], [0.61, 1.431, 10.164], [4.699, 8.564, 6.41], [7.036, 3.044, 11.175], [9.644, 3.925, 5.593], [10.428, 0.563, 8.812], [10.486, 5.155, 14.151], [9.298, 10.331, 9.652], [4.219, 6.012, 6.729], [7.773, 5.666, 7.824], [6.551, 6.678, 5.804], [0.642, 3.01, 10.63], [2.024, 1.778, 15.172], [10.069, 3.73, 9.65], [0.819, 9.331, 6.636], [7.734, 1.044, 15.386], [2.749, 7.837, 8.152], [1.814, 3.294, 6.071], [7.026, 7.187, 12.804], [2.295, 9.815, 15.041], [0.033, 0.308, 13.854], [2.996, 4.501, 13.742], [2.824, 4.749, 15.344], [6.019, 4.172, 6.459], [0.948, 5.666, 8.41], [6.572, 1.507, 11.388], [5.905, 0.905, 10.017], [9.992, 1.498, 7.558], [9.276, 8.198, 12.099], [1.41, 1.772, 5.661], [3.502, 3.295, 9.7], [2.364, 9.515, 6.186], [7.235, 5.285, 6.314], [1.489, 4.36, 16.205], [2.054, 3.723, 10.275], [0.932, 7.71, 9.853], [5.931, 4.256, 11.245], [7.27, 7.448, 14.425], [4.112, 3.984, 8.377], [5.928, 7.349, 8.324], [10.37, 1.303, 5.977], [0.918, 6.081, 11.894], [0.208, 3.47, 12.116], [1.483, 3.366, 7.669], [7.654, 0.498, 12.071], [3.918, 9.943, 10.832], [6.216, 5.258, 10.008], [4.475, 3.58, 10.942], [8.346, 4.826, 5.198], [6.722, 7.498, 18.257], [3.387, 5.3, 21.992], [10.386, 0.049, 21.988], [5.034, 1.361, 20.245], [6.886, 7.827, 21.801], [5.368, 5.503, 17.578], [6.256, 3.696, 19.17], [1.068, 8.139, 17.908], [4.8, 9.324, 16.878], [2.284, 1.879, 17.686], [7.628, 9.043, 14.564], [10.387, 3.826, 23.377], [2.139, 9.819, 17.946], [8.635, 2.532, 23.749], [5.416, 1.552, 12.576], [1.636, 1.162, 22.271], [10.057, 9.183, 19.024], [5.136, 7.784, 23.757], [3.387, 3.824, 23.374], [4.767, 1.575, 17.771], [5.138, 1.161, 22.271], [0.176, 8.33, 16.257], [3.404, 6.289, 15.492], [4.634, 8.948, 13.32], [3.385, 2.573, 21.788], [6.926, 5.669, 19.163], [3.074, 7.159, 18.042], [1.64, 4.972, 23.808], [3.386, 0.046, 21.985], [8.637, 6.418, 22.288], [1.636, 2.532, 23.742], [0.253, 6.228, 17.894], [4.759, 7.265, 16.795], [8.637, 10.228, 23.805], [10.387, 5.302, 21.996], [6.882, 1.859, 19.687], [10.386, 9.081, 23.384], [5.45, 3.515, 17.191], [9.47, 3.158, 16.041], [5.137, 2.531, 23.743], [10.379, 2.577, 21.79], [7.918, 8.848, 19.028], [5.137, 4.971, 23.807], [0.034, 0.674, 19.103], [10.378, 7.828, 21.802], [8.634, 7.785, 23.763], [8.781, 1.157, 20.028], [6.885, 2.575, 21.789], [5.756, 7.164, 15.02], [8.636, 1.165, 22.274], [6.328, 0.199, 16.965], [5.139, 6.413, 22.285], [6.888, 3.824, 23.376], [10.345, 0.942, 17.128], [8.516, 4.894, 18.145], [0.24, 3.281, 18.582], [3.342, 2.098, 19.494], [3.387, 9.08, 23.38], [6.889, 5.3, 21.993], [1.638, 10.227, 23.802], [10.155, 5.159, 19.383], [5.136, 10.227, 23.803], [1.634, 7.785, 23.755], [8.638, 4.973, 23.809], [3.185, 0.34, 16.56], [3.369, 5.83, 19.527], [6.887, 9.079, 23.383], [1.66, 1.181, 20.138], [1.637, 6.414, 22.285], [6.888, 0.047, 21.988], [3.384, 7.825, 21.8], [8.616, 6.447, 20.116], [5.651, 4.9, 12.68], [3.979, 3.662, 15.85], [0.773, 2.702, 16.925], [9.449, 9.889, 15.575], [9.749, 5.434, 16.045], [1.497, 6.035, 20.147], [6.833, 3.555, 15.76], [8.908, 5.515, 11.995], [3.912, 2.483, 13.795], [1.273, 9.0, 12.047], [2.618, 0.772, 12.91], [4.951, 0.882, 15.279], [3.486, 3.968, 18.943], [3.202, 9.398, 12.326], [6.19, 10.4, 13.724], [4.401, 6.446, 13.334], [9.713, 10.141, 11.691], [8.284, 6.591, 15.253], [8.017, 9.544, 17.193], [6.615, 10.347, 19.028], [5.174, 6.247, 20.189]]}, "structure_after_r2SCAN": {"cell_angstrom": [10.5, 10.5, 29.0], "elements": "O Si Si Si O O O Si O O O Si Si O Si O Si Si Si O Si O O Si O O O Si Si O O O O O Si O O Si O O Si O O O O Si O O Si O O O O Si O Si O O O Si Si O O Si O O O O O O O O O O O O O O O Hf O O O Hf O O O Hf O O Hf O Hf O O O O Hf O O O Hf O O Hf O O Hf Hf Hf O O O Hf O Hf O O O O O Hf Hf Hf Hf O O O Hf Hf O O Hf O O O Hf Hf Hf O Hf O O O O O Ti Yb Yb O O O Yb O O O O Ti Yb Yb Yb O O O O", "tags": "001111000001101110010001101001100011101001111100110101001111100011011110122121111112121212212111211222211221211221212212121221111222122211212221111111111111111111111", "positions_angstrom": [[3.377, 3.662, 5.868], [4.443, 4.417, 6.852], [6.975, 6.35, 9.087], [1.518, 0.384, 14.147], [7.855, 7.152, 10.179], [3.021, 7.379, 11.788], [4.053, 10.207, 8.317], [3.452, 9.07, 7.314], [10.32, 10.194, 5.682], [0.429, 7.787, 6.965], [9.6, 4.135, 7.18], [10.321, 5.017, 12.587], [4.366, 0.457, 9.671], [0.727, 4.237, 5.224], [7.925, 2.268, 16.069], [3.372, 1.704, 9.531], [1.407, 7.468, 11.361], [1.226, 7.245, 8.313], [0.24, 4.218, 8.298], [7.336, 1.69, 17.543], [5.361, 7.169, 6.796], [0.87, 9.965, 8.137], [9.397, 2.346, 5.191], [8.256, 6.999, 11.759], [0.597, 1.424, 10.161], [4.699, 8.564, 6.41], [7.014, 3.043, 11.219], [9.644, 3.925, 5.593], [10.428, 0.563, 8.812], [10.462, 5.094, 14.145], [9.288, 10.32, 9.633], [4.219, 6.012, 6.729], [7.773, 5.666, 7.824], [6.551, 6.678, 5.804], [0.624, 3.003, 10.625], [1.926, 1.62, 15.163], [10.056, 3.722, 9.641], [0.819, 9.331, 6.636], [7.689, 0.832, 15.293], [2.749, 7.837, 8.152], [1.814, 3.294, 6.071], [6.981, 7.179, 12.805], [2.239, 9.656, 14.95], [-0.049, 0.172, 13.838], [2.944, 4.363, 13.712], [2.738, 4.58, 15.321], [6.019, 4.172, 6.459], [0.948, 5.666, 8.41], [6.535, 1.506, 11.382], [5.883, 0.945, 9.986], [9.992, 1.498, 7.558], [9.233, 8.193, 12.156], [1.41, 1.772, 5.661], [3.482, 3.288, 9.686], [2.364, 9.515, 6.186], [7.235, 5.285, 6.314], [1.405, 4.166, 16.169], [2.038, 3.72, 10.272], [0.89, 7.71, 9.841], [5.91, 4.261, 11.233], [7.136, 7.307, 14.444], [4.112, 3.984, 8.377], [5.928, 7.349, 8.324], [10.37, 1.303, 5.977], [0.863, 6.057, 11.88], [0.166, 3.448, 12.104], [1.483, 3.366, 7.669], [7.607, 0.467, 12.043], [3.945, 9.951, 10.854], [6.218, 5.238, 9.984], [4.471, 3.564, 10.914], [8.346, 4.826, 5.198], [6.642, 7.263, 18.203], [3.322, 4.996, 21.882], [10.32, -0.255, 21.879], [4.981, 1.087, 20.153], [6.82, 7.524, 21.692], [5.286, 5.251, 17.544], [6.251, 3.422, 19.085], [1.019, 7.891, 17.835], [4.721, 9.09, 16.829], [2.212, 1.628, 17.634], [7.393, 8.913, 14.695], [10.321, 3.522, 23.268], [2.07, 9.582, 17.86], [8.569, 2.229, 23.639], [5.367, 1.501, 12.557], [1.571, 0.859, 22.162], [10.014, 8.898, 18.954], [5.07, 7.481, 23.648], [3.322, 3.521, 23.265], [4.7, 1.309, 17.697], [5.072, 0.858, 22.162], [0.145, 8.12, 16.19], [3.31, 6.114, 15.497], [4.571, 8.832, 13.318], [3.319, 2.27, 21.679], [6.865, 5.398, 19.08], [3.02, 6.906, 18.022], [1.575, 4.669, 23.699], [3.321, -0.257, 21.876], [8.571, 6.114, 22.179], [1.57, 2.228, 23.633], [0.168, 6.015, 17.834], [4.702, 7.044, 16.808], [8.571, 9.925, 23.696], [10.322, 4.998, 21.886], [6.82, 1.559, 19.582], [10.32, 8.778, 23.275], [5.332, 3.259, 17.16], [9.391, 2.942, 15.977], [5.071, 2.227, 23.634], [10.313, 2.274, 21.681], [7.855, 8.617, 18.96], [5.071, 4.668, 23.698], [-0.015, 0.368, 19.014], [10.312, 7.525, 21.693], [8.568, 7.482, 23.654], [8.71, 0.815, 19.922], [6.82, 2.272, 21.68], [5.638, 6.937, 15.005], [8.57, 0.862, 22.165], [6.292, -0.087, 16.849], [5.073, 6.11, 22.176], [6.822, 3.521, 23.267], [10.265, 0.695, 17.062], [8.461, 4.659, 18.057], [0.196, 3.086, 18.51], [3.282, 1.806, 19.426], [3.321, 8.777, 23.271], [6.823, 4.997, 21.884], [1.572, 9.924, 23.693], [10.103, 4.918, 19.313], [5.07, 9.924, 23.694], [1.568, 7.482, 23.646], [8.573, 4.67, 23.7], [3.138, 0.103, 16.513], [3.323, 5.528, 19.45], [6.821, 8.776, 23.274], [1.594, 0.887, 20.053], [1.571, 6.111, 22.176], [6.822, -0.256, 21.879], [3.319, 7.522, 21.691], [8.545, 6.149, 20.043], [5.596, 4.934, 12.645], [3.888, 3.475, 15.809], [0.708, 2.474, 16.85], [9.391, 9.655, 15.524], [9.631, 5.238, 16.023], [1.448, 5.713, 20.06], [6.732, 3.32, 15.747], [8.862, 5.504, 12.009], [3.843, 2.325, 13.806], [1.227, 8.972, 12.025], [2.543, 0.693, 12.892], [4.896, 0.666, 15.209], [3.49, 3.669, 18.864], [3.169, 9.335, 12.315], [6.156, 10.288, 13.639], [4.248, 6.34, 13.363], [9.66, 10.12, 11.675], [8.206, 6.468, 15.224], [8.02, 9.315, 17.162], [6.521, 10.065, 18.914], [5.117, 5.946, 20.108]]}, "run_times": ["melt and quench of 2 cells with the learned potential PET-MAD, 64 runs (165 atoms): 2,220 to 6,643 s each on 4 vCPUs (AMD EPYC, Intel Xeon).", "r²SCAN relaxation in VASP, 127 runs (165 atoms): 1,233 to 15,288 s each on 16 vCPUs (AMD EPYC, Intel Xeon).", "HSE06 single point in VASP, 4 runs (165 atoms): 1,239 to 1,842 s each on 16 vCPUs (AMD EPYC, Intel Xeon)."]}